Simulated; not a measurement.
{"formula": "Mn2Pd8Te", "space_group": "C2/m", "property": "magnetic moments under pressure", "method": {"name": "r²SCAN, from cells of slightly less and more volume with the shape and atoms relaxed, at 0 K", "program": "dft", "known_error": "In our tests of r²SCAN on three strongly magnetic metals, the net moment's fall with pressure was within 12% of the measured one in two of them, but three times too small in YFe₂, and in 29 crystals whose d ln m/d ln V was 1 or more, another meta-GGA found no magnetic order in half, and typically differed by a factor of two in the rest."}, "notes": ["The values leave out spin–orbit coupling.", "The remaining notes are on the crystal's structure and ground state.", "r²SCAN can give a metal moments that are too large, or that the real one lacks, and can choose the wrong order."], "values": {"log_moment_slope_with_log_volume": 0.3, "hydrostatic_bulk_modulus_GPa": 148}, "structure": {"cell": {"a": 14.127, "b": 4.084, "c": 6.108, "beta": 103.78}, "sites": [["Mn", "4i", 0.2778, 0, 0.3517], ["Pd", "4i", 0.0965, 0, 0.4608], ["Pd", "4i", 0.1788, 0, 0.9178], ["Pd", "4i", 0.3473, 0, 0.7893], ["Pd", "4i", 0.4569, 0, 0.2679], ["Te", "2a", 0, 0, 0]], "relaxed_in": "r²SCAN", "starting_structure": "a calculated one from the Alexandria database"}, "ground_state": {"method": "r²SCAN", "program": "dft", "energy_above_hull_meV_per_atom": 39, "magnetic_order": "antiferromagnetic"}, "notes_on_the_results": {"notes": ["With 2% less and more volume (steps of 0.02 in ln V), and the shape and atoms relaxed, in the same magnetic order, the pressure changes by +3.12 and −2.79 GPa, which is a bulk modulus of 148 GPa. Each 1% of volume changes a by 0.35%, b by 0.39% and c by 0.21%, and the angles too.", "The integral of the spin density's size, which is 0.85 μB per atom, changes by −0.62% when squeezed and by +0.59% when stretched, so d ln m/d ln V is 0.30."]}, "run_times": {"this_property": ["r²SCAN relaxation in a fixed cell, 9 runs (22 atoms, 252 k-points, spin-polarised): from 62 s (2 steps) to 2.7 min (3 steps) on 16 vCPUs (Intel Xeon), summing to 16 min."]}}